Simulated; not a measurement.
{"formula": "BaHf2O5", "space_group": "C2/m", "property": "point defect", "of": {"defect": "Ba vacancy", "site": ["Ba", "2a", 0, 0, 0]}, "method": {"name": "HSE06 supercell at one k-point, with the atoms held where r²SCAN left them after a search in PBEsol, and corrected for its size", "program": "VASP 6.6.1, with our DFT code for the band gap and the permittivities, and pydefect 0.10.1 for the correction", "known_error": "This sort of defect wasn't checked systematically, but donors' levels deeper than 0.1 eV were 0.3 eV from measured ones on average, and anion vacancies' 0.5 eV; it binds localised holes less deeply than our study in r²SCAN, by up to 2 eV in the widest gaps."}, "notes": ["At a charge of 0 or above, the vacancy's holes can bond the anions around it in many ways. So further starting structures brought those anions together, or moved one towards the empty site. The most promising new structures, if any, were also relaxed in r²SCAN, and count where it finds them clearly lower. A still lower one isn't ruled out.", "Only the nearest neighbours are listed, so longer bonds may be left out.", "The remaining notes are on the crystal's structure and ground state.", "The gap in r²SCAN is typically 20 to 30% too narrow, by our tests."], "caution": "Some of these results are doubtful; see the notes after them.", "values": {"host_band_gap_eV": 5.11, "stable_charges": [2, 1, -2], "further_charges_may_be_stable": true, "transition_levels": [{"charges": "+2/+1", "above_valence_band_eV": 0.42, "below_conduction_band_eV": 4.69}, {"charges": "+1/-2", "above_valence_band_eV": 0.85, "below_conduction_band_eV": 4.26}]}, "structure": {"cell": {"a": 18.239, "b": 4.098, "c": 9.808, "beta": 102.3}, "sites": [["Ba", "2a", 0, 0, 0], ["Ba", "4i", 0.1484, 0, 0.4995], ["Hf", "4i", 0.2919, 0, 0.1292], ["Hf", "4i", 0.3421, 0, 0.8177], ["Hf", "4i", 0.462, 0, 0.2918], ["O", "2d", 0, 0.5, 0.5], ["O", "4i", 0.0379, 0, 0.7226], ["O", "4i", 0.1765, 0, 0.1612], ["O", "4i", 0.2371, 0, 0.8993], ["O", "4i", 0.297, 0, 0.6213], ["O", "4i", 0.3501, 0, 0.3193], ["O", "4i", 0.3872, 0, 0.0605], ["O", "4i", 0.4489, 0, 0.8077]], "relaxed_in": "r²SCAN", "starting_structure": "a guess, made by putting other elements into another crystal's structure, and relaxing or resizing it with learned potentials"}, "ground_state": {"method": "r²SCAN", "program": "our DFT code", "energy_above_hull_meV_per_atom": 93, "magnetic_order": "none"}, "notes_on_the_results": {"notes": ["Charges from +2 to −2 were calculated, in a supercell of 72 atoms whose images lie 9.8 Å apart. There, at one mean-value k-point, away from Γ, VASP relaxed 36 defect structures with PBEsol, and then, with r²SCAN, the best at each charge that the defect held. A relaxation stops, often at its first step in the second functional, once it is predicted to gain under 4 meV more in the first or 8 meV in the second, and that gain is counted. One that runs out of steps may have up to 50 meV left. The size correction (after Kumagai and Oba) uses a static permittivity of 19 to 35 by axis. Of two sites it is on the one that is lowest at a charge of −2, by 0.40 eV in PBEsol. Its other charges were started only there, and on another site its levels may differ.", "VASP then ran HSE06 on five of the defect's structures and on the perfect cell, with the atoms held. Those are the states that were stable in r²SCAN or might become so, and the hybrid hasn't tested any other charge. The valence-band top is the perfect cell's highest level, moved by r²SCAN's step from its k-point to the true top, and the gap of 5.1 eV is HSE06's by our DFT code. These values leave out spin–orbit coupling, which hardly changes the ground state's gap.", "As the Fermi level rises through the gap, the defect's charge goes from +2 to +1, then −2. (+2/+1) lies 0.42 eV above the valence-band top and 4.69 eV below the conduction-band bottom. (+1/−2) lies 0.85 eV above the valence-band top and 4.26 eV below the conduction-band bottom. It takes more than one electron at once (negative U), and there the charge 0 lies 0.24 eV higher and −1 lies 0.00 eV higher.", "Counting from the valence-band top, the study from r²SCAN's energies, in the same gap, has (+2/+1) at 0.27 eV; (+1/−1) unsettled at 0.52 eV; (−1/−2) at 1.22 eV. That study's energy at a charge of −1 isn't plain r²SCAN's, whose self-interaction tends to spread a carrier. The trapped hole's energy is taken from its orbital, as calculated in the same structure without that carrier. Not all of that study's levels are settled.", "At a charge of −2, its 12 nearest O (at first 2.81 to 3.27 Å away) move by up to 0.3 Å outwards. At a charge of +1, with one unpaired electron and 93% of the atoms' spin on two O, one O atom nearby moves 2.7 Å, and then has 1 O at 1.37 Å, while one other O atom moves 2.5 Å towards the site. At a charge of +2, one O atom nearby moves 2.2 Å towards the site, and then has 2 Hf at 1.98 to 2.09 Å, while one other O atom moves 2.2 Å, and 3 atoms have between them formed 2 O–O bonds of 1.46 to 1.53 Å.", "At a charge of +2, HSE06 leaves a force of 1.5 eV/Å, net of any in the perfect cell, on an atom, so that state might gain up to some tenths of an eV by relaxing. With self-interaction taken out, the study in r²SCAN traps a hole 1.22 eV from the valence-band top, at a charge of −1. Methods can differ by half an eV or more on such a carrier, even on one structure.", "In the study in r²SCAN, the last hole at a charge of +2 is bound hardly more deeply, if at all, than one that traps itself in the perfect crystal, which gains 0.78 eV with its self-interaction avoided. So it may belong or pass to the host, and that charge may not be stable. HSE06 often makes so wide a gap too narrow, by a few tenths of an eV or, in the widest, by over 2 eV, so levels may lie further from one edge or both than is given, and one just inside the true gap may be missed."]}, "run_times": {"this_property": ["Our DFT code, r²SCAN single point (24 atoms, 24 k-points): 13 s on 4 vCPUs (AMD EPYC).", "Our DFT code, HSE06 single point with band energies (24 atoms, 25 k-points, bands at 2 k-points): 3.7 min on 16 vCPUs (Intel Xeon).", "Our DFT code, r²SCAN single point with band energies (24 atoms, 60 k-points, bands at 4 k-points): 11 s on 16 vCPUs (AMD EPYC).", "Our DFT code, r²SCAN DFPT Γ-point phonons, permittivity and Born charges with their ground state (24 atoms, 24 k-points, further k-points of its own for the field's response): 95 s on 16 vCPUs (AMD EPYC).", "pydefect, finite-size charge corrections, 39 runs: 2 to 6 s each on 4 vCPUs (AMD EPYC), summing to 1.7 min.", "Its runs, timed or not, include those on the perfect crystal, and the semilocal search for the defect's structures."]}}